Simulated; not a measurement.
{"material": "amorphous Ni₆₉Co₂₅P₆", "nominal_atomic_percent": {"Co": 25.0, "Ni": 69.0, "P": 6.0}, "how_its_cells_were_made": "The learned potential PET-OMat-S 1.0 cooled 6 melts of about 99 atoms (starting temperature 1700 to 1800 K) at 20 to 170 K/ps, with its pressure corrected to DFT's, to 45% of their starting temperature, and then to 300 K in a few ps. VASP, in r²SCAN at one k-point, with collinear spin from a ferromagnetic start, then relaxed each glass's atoms and volume at 0 K. So fast a quench leaves more disorder than a real glass has, and the composition may really crystallise or unmix.", "cell": "Number 1 of 3. One cell's values scatter about the glass's.", "atoms_in_the_cell": {"Co": 24, "Ni": 67, "P": 6}, "structure": {"method": "A learned potential's quench, relaxed in r²SCAN by VASP.", "cubic_cell_side_angstrom": 10.182, "positions_angstrom": {"Co": [[8.87, 9.79, 9.67], [3.11, 7.8, 2.82], [7.08, 2.95, 2.7], [8.26, 4.63, 1.59], [9.08, 4.39, 3.98], [1.82, 5.94, 3.18], [7.57, 4.65, 6.12], [6.84, 5.04, 3.94], [7.85, 0.6, 2.93], [6.61, 0.72, 4.9], [0.87, 8.29, 2.26], [0.93, 3.1, 4.09], [7.22, 9.18, 1.19], [2.68, 7.02, 5.12], [2.81, 10.15, 9.54], [9.04, 1.75, 8.58], [2.13, 10.08, 1.71], [9.37, 2.48, 2.47], [9.27, 7.83, 8.56], [9.11, 7.74, 0.8], [1.08, 2.12, 7.89], [1.85, 4.35, 0.1], [0.56, 4.32, 8.28], [2.89, 9.13, 6.45]], "Ni": [[2.49, 5.62, 7.01], [3.44, 5.74, 9.14], [0.67, 0.98, 9.95], [0.45, 7.78, 4.46], [9.82, 0.01, 1.61], [6.61, 6.17, 7.79], [6.92, 8.53, 8.88], [1.79, 1.31, 5.64], [5.0, 9.61, 0.29], [0.91, 8.69, 10.03], [4.21, 0.47, 5.16], [9.7, 3.49, 6.31], [0.49, 4.39, 2.02], [9.8, 3.27, 0.06], [9.4, 5.6, 9.9], [6.51, 8.82, 3.64], [3.04, 3.76, 2.47], [1.37, 2.22, 1.61], [4.18, 3.75, 0.24], [7.32, 6.81, 2.52], [0.14, 0.63, 3.85], [6.3, 6.94, 5.36], [3.87, 2.74, 5.8], [9.26, 5.92, 7.23], [2.75, 8.0, 8.44], [1.1, 6.48, 8.81], [6.1, 9.12, 6.31], [3.21, 3.51, 8.07], [4.95, 5.07, 6.01], [4.69, 1.68, 9.25], [6.16, 3.02, 5.21], [3.12, 8.11, 0.58], [4.71, 9.5, 8.15], [2.69, 1.5, 3.45], [8.21, 4.07, 8.47], [4.47, 9.84, 2.72], [5.02, 1.89, 3.38], [8.44, 2.22, 4.63], [5.27, 7.68, 1.72], [0.73, 9.79, 7.91], [4.66, 6.2, 3.63], [2.25, 9.47, 4.16], [6.06, 1.23, 1.35], [3.2, 1.06, 7.48], [7.61, 2.26, 6.92], [4.47, 8.38, 4.72], [5.01, 7.37, 9.47], [7.13, 6.52, 0.14], [6.65, 3.21, 0.04], [8.54, 9.31, 5.16], [8.82, 8.56, 3.01], [8.59, 6.65, 4.88], [9.65, 1.1, 6.3], [5.8, 4.98, 1.68], [6.79, 0.76, 9.17], [4.45, 7.27, 6.97], [0.63, 5.48, 5.31], [8.09, 9.97, 7.41], [5.53, 1.29, 7.0], [9.67, 6.34, 2.73], [8.26, 1.58, 0.68], [3.54, 5.86, 1.38], [0.96, 7.57, 6.77], [3.76, 1.55, 1.29], [5.76, 3.65, 7.81], [1.19, 6.48, 0.93], [2.92, 4.64, 4.73]], "P": [[1.8, 3.58, 6.28], [5.64, 5.12, 9.5], [0.62, 9.53, 5.71], [4.81, 4.02, 3.75], [2.54, 2.23, 9.74], [7.87, 7.77, 6.74]]}}, "density": {"method": "The volume that VASP's r²SCAN gave after the learned potential's quench.", "known_error": "Against 31 measured amorphous metals it was 3% high on average, and its root-mean-square error in a change was 9%.", "g_per_cm3": 8.7}}